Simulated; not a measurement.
{"formula": "LaNiSb", "space_group": "P6_3/mmc", "property": "band gap", "method": {"name": "HSE06, without phonons or spin–orbit coupling, but for the values that name the coupling", "program": "dft", "known_error": "In our tests HSE06 closed several narrow gaps, of up to 0.3 eV, and an optical one of 0.75 eV. A zero can also be false where the real crystal has a lower symmetry."}, "values": {"band_gap_eV": 0.0, "band_gap_with_spin_orbit_eV": 0.0}, "structure": {"cell": {"a": 4.397, "c": 8.54}, "sites": [["La", "2a", 0, 0, 0], ["Ni", "2c", "1/3", "2/3", 0.25], ["Sb", "2d", "1/3", "2/3", 0.75]], "relaxed_in": "r²SCAN", "starting_structure": "a calculated one from the Materials Project"}, "ground_state": {"method": "r²SCAN", "program": "dft", "energy_above_hull_meV_per_atom": 55, "band_gap_eV": 0.0, "band_gap_with_spin_orbit_eV": 0.0, "magnetic_order": "none"}, "notes_on_the_results": {"notes": ["When HSE06 is made self-consistent with spin–orbit coupling, there is still no gap."]}, "run_times": {"this_property": ["HSE06 single point with band energies (6 atoms, 144 k-points, bands at 1 k-point): 24 s on 16 vCPUs (AMD EPYC).", "r²SCAN+SOC single point with band energies (6 atoms, 256 k-points, with a search for the band edges): 23 s on 16 vCPUs (AMD EPYC).", "HSE06+SOC single point (6 atoms, 144 k-points): 2.8 min on 16 vCPUs (AMD EPYC).", "Together these used 57 vCPU-minutes."]}}